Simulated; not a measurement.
{"formula": "LiTl3Co2Cl8", "space_group": "P-3m1", "property": "magnetic ordering temperature, exchange couplings and magnons", "method": {"name": "r²SCAN+U+rVV10 (U = 2.3 eV on Co) fit to collinear orders' energies, with a classical Monte Carlo", "program": "The DFT code and UppASD 6.0.2", "known_error": "On oxides and fluorides with a U it was mostly too low, and came within a quarter of the measured ordering temperature for 7 of 9 in our first test but only 1 of 11 in a second, where it gave 0.1 to 2 times the measured one, and it was far too high for a ferromagnetic iodide."}, "notes": ["These values belong to the calculated collinear order, which may well not be the real one, and another order would have others.", "The couplings are from the energies of collinear orders, with the relaxed crystal held. 12 runs were made, in cells of up to 28 atoms. The k-meshes have 16 to 36 points.", "The model leaves out anisotropy, which can hold a collinear order against a small gain.", "The Curie–Weiss temperature is much rougher than an ordering temperature, and can have the wrong sign where couplings compete.", "A coupling's neighbours are the number of such pairs that an atom of its first site has, on average.", "With the same couplings, quantum spins S would have mean-field and Curie–Weiss temperatures (S + 1)/S times as large as these classical ones.", "With a U the couplings and magnons may still be too strong. Classical spins order too low, which can hide that in the temperature.", "The values leave out spin–orbit coupling.", "The remaining notes are on the crystal's structure and ground state.", "In our tests on five chlorides and bromides, the gap in r²SCAN with a U was up to 1.5 eV too narrow.", "r²SCAN+U+rVV10 can choose the wrong magnetic order, or give one to a crystal that really has none."], "caution": "Some of these results are doubtful; see the notes after them.", "values": {"neel_temperature_K": null, "mean_field_temperature_K": null, "curie_weiss_temperature_K": -12, "model_keeps_the_order": false, "magnon_bandwidth_meV": null, "mean_spins_with_what_they_induce_μB": {"Co": 3.0}, "chief_couplings": [{"pair": "Co–Co", "distance_Å": 5.45, "neighbours": 3, "spins": "67% opposed", "J_meV": -0.1}, {"pair": "Co–Co", "distance_Å": 6.49, "neighbours": 3, "spins": "67% opposed", "J_meV": -0.24}, {"pair": "Co–Co", "distance_Å": 6.94, "neighbours": 6, "spins": "67% opposed", "J_meV": -0.36}, {"pair": "Co–Co", "distance_Å": 8.8, "neighbours": 2, "spins": "parallel", "J_meV": 0.08}]}, "structure": {"cell": {"a": 6.938, "c": 8.803}, "sites": [["Li", "1a", 0, 0, 0], ["Tl", "1b", 0, 0, 0.5], ["Tl", "2d", "1/3", "2/3", 0.121], ["Co", "2d", "1/3", "2/3", 0.71], ["Cl", "2d", "1/3", "2/3", 0.457], ["Cl", "6i", 0.1611, 0.8389, 0.8152]], "relaxed_in": "r²SCAN+U+rVV10 (U = 2.3 eV on Co)", "starting_structure": "a calculated one from the Alexandria database"}, "ground_state": {"method": "r²SCAN+U+rVV10", "program": "dft", "energy_above_hull_meV_per_atom": 47, "magnetic_order": "antiferromagnetic"}, "notes_on_the_results": {"notes": ["They are fitted to E = −Σ J e·e over pairs of unit vectors, so a positive J favours parallel spins. There are 5 couplings, out to 8.8 Å, which take in those of longer bonds. Of the couplings, 1 is too small to tell from none, and taken as none. The fit misses the energies by 0.02 meV per spin, where those energies span 2.1 meV per spin.", "All of one atom's couplings add up to: Co +1.22 meV. In such a sum each counts as positive where it favours this order. In the model, parallel spins lie 2.1 meV per spin above this order, with the structure held.", "Cooled in UppASD, the model ends in a spiral or canted state, 0.05 meV per spin below this order. That gain is 8.0% of the cooled state's energy. In that state the Co–Co pairs at 6.94 Å that are parallel in this order have a mean cosine of −0.81, and the Co–Co pairs at 6.94 Å that are opposed in this order have a mean cosine of −0.29.", "In a classical Monte Carlo (UppASD) the cooled state orders at 2.1 K, against 5.1 K in mean field. Since that state isn't the collinear order that was calculated, neither of its temperatures is given as a value."]}, "run_times": {"this_property": ["r²SCAN+U+rVV10 single point, 10 runs (28 atoms, spin-polarised): from 12 s to 31 s (both of those: 18 k-points) on 16 vCPUs, summing to 3.3 min.", "r²SCAN+U+rVV10 single point, 2 runs (14 atoms, 36 k-points, spin-polarised): 19 to 25 s each on 4 vCPUs (Intel Xeon).", "UppASD, classical Heisenberg Monte Carlo temperature scan with the model's ground state (4 spins and 28 couplings per cell, supercells of some thousands of spins): 39 s on 16 vCPUs (Intel Xeon).", "Together these used 66 vCPU-minutes."]}}